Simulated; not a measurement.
{"formula": "Ca3Au7Ga4", "space_group": "C2/m", "property": "Bader charges", "method": {"name": "r²SCAN, with Bader's analysis of the density", "program": "our DFT code", "known_error": "In our tests on over 100 crystals, our DFT code's and VASP's mean charges of an element differed by 0.01 e in the median, and by about 0.3 e at most, in perchlorates, where our DFT code's match a calculation with all the electrons."}, "notes": ["Sites are numbered by element in the order of the structure's list, and are given only where an element's atoms differ by 0.05 e or more.", "A Bader charge is not an oxidation state: in a salt it's usually smaller, and in an alloy it also counts how the atoms share the space.", "Our own script averages the atoms' charges, and gives any maximum of the density on a bond between two like atoms of a non-metal or metalloid to those atoms.", "Electrons between the atoms, as in an electride, count as an atom's unless the density has a maximum there.", "The values leave out spin–orbit coupling."], "structure": {"cell": {"a": 16.359, "b": 4.403, "c": 9.394, "beta": 124.62}, "sites": [["Ca", "2a", 0, 0, 0], ["Ca", "4i", 0.3201, 0, 0.315], ["Au", "2c", 0, 0, 0.5], ["Au", "4i", 0.1352, 0, 0.8705], ["Au", "4i", 0.3152, 0, 0.6848], ["Au", "4i", 0.4979, 0, 0.7273], ["Ga", "4i", 0.128, 0, 0.4085], ["Ga", "4i", 0.3227, 0, 0.9633]], "relaxed_in": "r²SCAN", "starting_structure": "a calculated one from the Alexandria database"}, "values": {"mean_charges_e": {"Ca": 1.45, "Au": -0.83, "Ga": 0.36}, "charges_of_unlike_sites_e": {"Au1": -0.65, "Au2": -0.89, "Au3": -1.02, "Au4": -0.67, "Ga1": 0.31, "Ga2": 0.42}, "mean_basin_volumes_Å3": {"Ca": 13.6, "Au": 24.8, "Ga": 16.0}}, "ground_state": {"method": "r²SCAN", "program": "our DFT code", "energy_above_hull_meV_per_atom": 12, "magnetic_order": "none"}, "run_times": {"this_property": ["Our DFT code, r²SCAN single point with Bader charges (14 atoms, 324 k-points): 22 s on 16 vCPUs (AMD EPYC)."]}}